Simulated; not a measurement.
{"formula": "K2SnS2", "space_group": "P2_1/c", "property": "Bader charges", "method": {"name": "r²SCAN+rVV10, with Bader's analysis of the density", "program": "our DFT code", "known_error": "In our tests on over 100 crystals, our DFT code's and VASP's mean charges of an element differed by 0.01 e in the median, and by about 0.3 e at most, in perchlorates, where our DFT code's match a calculation with all the electrons."}, "notes": ["Sites are numbered by element in the order of the structure's list, and are given only where an element's atoms differ by 0.05 e or more.", "A Bader charge is not an oxidation state: in a salt it's usually smaller, and in an alloy it also counts how the atoms share the space.", "Our own script averages the atoms' charges, and gives any maximum of the density on a bond between two like atoms of a non-metal or metalloid to those atoms.", "The values leave out spin–orbit coupling.", "The remaining notes are on the crystal's structure and ground state.", "The gap in r²SCAN+rVV10 is typically 20 to 30% too narrow, by our tests."], "values": {"mean_charges_e": {"K": 0.8, "Sn": 0.83, "S": -1.22}, "charges_of_unlike_sites_e": {"S1": -1.32, "S2": -1.11}, "mean_basin_volumes_Å3": {"K": 22.7, "Sn": 31.4, "S": 37.1}}, "structure": {"cell": {"a": 10.209, "b": 7.988, "c": 7.825, "beta": 106.45}, "sites": [["K", "4e", 0.0395, 0.2364, 0.0223], ["K", "4e", 0.3174, 0.636, -0.0046], ["Sn", "4e", 0.3501, 0.14, 0.934], ["S", "4e", 0.147, 0.5452, 0.282], ["S", "4e", 0.4625, 0.5455, 0.7008]], "relaxed_in": "r²SCAN+rVV10", "starting_structure": "a calculated one from the Alexandria database"}, "ground_state": {"method": "r²SCAN+rVV10", "program": "our DFT code", "energy_above_hull_meV_per_atom": 60, "magnetic_order": "none"}, "run_times": {"this_property": ["Our DFT code, r²SCAN+rVV10 single point with Bader charges (20 atoms, 72 k-points): 15 s on 16 vCPUs (Intel Xeon)."]}}